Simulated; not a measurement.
{"formula": "RbPuGe2Br8", "space_group": "P-1", "property": "refractive index and optical absorption", "method": {"name": "r²SCAN+rVV10 by independent particles, moved to HSE06's gap, without excitons, local fields, phonons or spin–orbit coupling", "program": "dft", "known_error": "We have no test on magnets, and in our tests on 54 other crystals with direct gaps over 1.2 eV, it missed the refractive index measured below the gap by 3% on average."}, "notes": ["Spin–orbit coupling, which is left out, splits a partly filled f shell, and may change the gap and this spectrum markedly.", "The onsets share the error of HSE06's gap. We have no test on such magnets, and in our tests on four magnetic dioxides of actinides HSE06 missed the measured gap by 0.3 eV on average.", "Coordinates of k are in the reciprocal axes of the conventional cell.", "The remaining notes are on the crystal's structure and ground state.", "A partly filled 5f shell has several states in r²SCAN, and a calculation can end in one that is up to 0.1 eV per atom above the lowest, with another gap and another ranking of the magnetic orders.", "r²SCAN puts the filled 5f levels of plutonium too high and the empty ones too low, so the real gap may be much wider than r²SCAN's, as it was by 1.5 to 2 eV in our tests of three dioxides.", "With spin–orbit coupling a gap in r²SCAN+rVV10 is usually too narrow, so it needn't be nearer the real one than the gap without.", "r²SCAN+rVV10 can choose the wrong magnetic order, or give one to a crystal that really has none."], "caution": "Some of these results are doubtful; see the notes after them.", "values": {"refractive_index_at_long_wavelengths": 1.89, "electronic_permittivity": 3.58, "refractive_index_at_589_nm": 1.94, "refractive_index_at_589_nm_by_polarisation": {"at 40° from a": 1.88, "at 6° from c": 1.94, "at 41° from b": 2.01}, "birefringence_at_long_wavelengths": 0.117, "birefringence_at_589_nm": 0.138, "abbe_number": 24, "onset_of_direct_absorption_at_1_per_μm_eV": 3.51, "onset_above_band_gap_eV": 0.6, "onset_of_direct_absorption_at_10_per_μm_eV": 4.78, "direct_absorption_at_589_nm_per_μm": 0, "efficiency_of_an_ideal_solar_cell_0.5_μm_thick_by_direct_absorption_percent": 1.4}, "structure": {"cell": {"a": 6.417, "b": 7.075, "c": 9.404, "alpha": 97.54, "beta": 85.83, "gamma": 91.8}, "sites": [["Rb", "1a", 0, 0, 0], ["Pu", "1b", 0, 0, 0.5], ["Ge", "2i", 0.4774, 0.5187, 0.2547], ["Br", "2i", 0.2573, 0.1608, 0.2847], ["Br", "2i", 0.2485, 0.6562, 0.4793], ["Br", "2i", 0.247, 0.6055, 0.0783], ["Br", "2i", 0.271, 0.1518, 0.7183]], "relaxed_in": "r²SCAN+rVV10", "starting_structure": "a calculated one from the Alexandria database"}, "ground_state": {"method": "r²SCAN+rVV10", "program": "dft", "energy_above_hull_meV_per_atom": 77, "magnetic_order": "ferromagnetic"}, "notes_on_the_results": {"notes": ["Every transition is moved up by 1.92 eV, which makes the least direct gap 2.97 eV, as in HSE06. The band gap in HSE06 is 2.92 eV, and without phonons nothing is absorbed between the two.", "The transition across r²SCAN+rVV10's least direct gap, at a point near k = (−0.33, 0.35, 0.1), is forbidden or nearly so: its Kane energy 2|p|²/m is under 0.01 eV. The first transition at that point whose mean Kane energy is 1 eV or more lies 2.89 eV higher.", "Direct absorption that is under 1 per μm, but can still matter in a thick piece, begins at the least direct gap of 2.97 eV.", "Some polarisation reaches 1 per μm at 3.20 eV, but from 3.69 to 4.07 eV none does, and only at 4.15 eV do they all. The first polarisation lies nearly perpendicular to the bc plane and the last at 26° from a, 33° apart. In between, the strongest absorption falls back to 0.00 per μm, at 3.77 eV.", "Up to 10 eV, the mean ε₂, smoothed by 0.1 eV, has peaks of 4.8 at 6.9 eV and 4.0 at 8.4 eV.", "Sunlight (AM1.5G) offers 2.3 mA/cm² above the band gap of 2.92 eV, of which a film 500 nm thick on a mirror, with no reflection at its front, absorbs 0.6 by direct transitions. With only the radiative loss of a perfect absorber with that gap, a film's efficiency would be 1.4%. That is as uncertain as the absorption near the edge.", "The shift exceeds the gap that it corrects, so the strength of the absorption near the edge is uncertain. Where that absorption is strong, the index is uncertain too, even at long wavelengths. In a magnet one shift for all transitions is crude, and those within an ion's own shell, which colour many such crystals, are missing. With Pu, spin–orbit coupling could lower the edge by anything from almost nothing to about 1.2 eV, and no value from this spectrum is corrected for that. If p, d or f levels of Pu form a band edge, spin–orbit coupling mixes them, which can brighten a weak or forbidden transition, though not one that parity forbids, and can shrink the spread between polarisations. r²SCAN+rVV10 misplaces the f levels of Pu, so the transitions from or to them are unreliable.", "A weaker band lies below the main absorption, and the onset at 1 per μm may be either's.", "The remaining notes are on the crystal's structure and ground state.", "The ground state's moments on plutonium are the spins alone, without the orbital moments that spin–orbit coupling brings. The real moments on plutonium, and their order, may be quite different, or they may vanish."]}, "run_times": {"this_property": ["HSE06 single point with band energies, 2 runs (12 atoms, 18 k-points, bands at 9 k-points, spin-polarised): 18 to 69 min each on 16 vCPUs (Intel Xeon).", "PBEsol+U single point, 2 runs (12 atoms, 8 k-points, spin-polarised): 9 to 37 s each on 4 vCPUs (AMD EPYC).", "PBEsol+U search for the lowest filling of the orbitals (12 atoms, 8 k-points, spin-polarised, light settings): 42 s on 4 vCPUs (AMD EPYC).", "r²SCAN+rVV10 single point with independent-particle optics, 2 runs (12 atoms, 96 k-points, spin-polarised): 2.9 min (1 k-point for the optics, 33 empty bands) and 18 min (84 empty bands, k·p interpolation between the k-points) on 16 vCPUs (Intel Xeon).", "Together these used 29 vCPU-hours."]}}